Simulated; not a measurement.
{"formula": "HfTiFe4", "space_group": "P-3m1", "property": "electric field gradients and quadrupole couplings", "method": {"name": "r²SCAN", "program": "dft", "known_error": "In our tests on 74 crystals, none a known magnet or with a U, 83 quadrupole couplings lay typically 10% from the measured ones, but small ones can be far off, and in four salts with nearly degenerate d orbitals Fe's Mössbauer splittings were mostly 1.6 to 3 times too large."}, "notes": ["The gradients are for atoms at rest. Vzz is the tensor's principal value of largest size. A coupling is the size of eQVzz/h, for the isotope's tabulated quadrupole moment Q (Stone, IAEA, INDC(NDS)-0833, 2021). A site's number counts its element's sites in the structure's order.", "Spin–orbit coupling is left out, which can move the gradients at and beside Hf. In our tests it moved some heavy elements' by next to nothing, and Bi's in Bi₂Se₃ by over half.", "At Hf, Fe1, Fe2 and Fe3, a coarser mesh of k-points may change the gradient by up to a quarter, or by 0.04 × 10²¹ V/m² where it is small.", "The gradients are those of the magnetic state, whose order, uneven filling of the orbitals or slight distortion can give a site a gradient or an asymmetry that the structure's symmetry forbids. Where it makes a site's atoms differ, the largest is given. An NQR line leaves out the hyperfine field of that order, which would split it.", "The remaining notes are on the crystal's structure and ground state.", "r²SCAN puts the magnetic metals Cr, Fe and Co too low in energy beside many of their compounds, so one that has been made can seem unstable, most of all where that element is among its competing phases.", "r²SCAN can give a metal moments that are too large, or that the real one lacks, and can choose the wrong order."], "structure": {"cell": {"a": 4.92, "c": 7.974}, "sites": [["Hf", "2d", "1/3", "2/3", 0.0668], ["Ti", "2d", "1/3", "2/3", 0.445], ["Fe", "1a", 0, 0, 0], ["Fe", "1b", 0, 0, 0.5], ["Fe", "6i", 0.1683, 0.8317, 0.746]], "relaxed_in": "r²SCAN", "starting_structure": "a calculated one from the Materials Project"}, "values": {"sites": {"Hf": {"Vzz_1e21_V_per_m2": 1.28, "asymmetry": 0.0, "isotope": "177Hf", "quadrupole_coupling_size_MHz": 104, "highest_NQR_line_MHz": 22.4}, "Ti": {"Vzz_1e21_V_per_m2": -0.55, "asymmetry": 0.0, "Vzz_axis": "along c (towards a neighbouring Hf)", "isotope": "49Ti", "quadrupole_coupling_size_MHz": 3.28, "highest_NQR_line_MHz": 0.703}, "Fe1": {"Vzz_1e21_V_per_m2": -5.58, "asymmetry": 0.0}, "Fe2": {"Vzz_1e21_V_per_m2": -7.25, "asymmetry": 0.0}, "Fe3": {"Vzz_1e21_V_per_m2": -5.31, "asymmetry": 0.32}}}, "ground_state": {"method": "r²SCAN", "program": "dft", "energy_above_hull_meV_per_atom": 15, "magnetic_order": "ferrimagnetic"}, "notes_on_the_results": {"notes": ["The remaining notes are on the crystal's structure and ground state.", "The crystal lies 15 meV per atom above another structure of this formula, one built by analogy with a form of HfZrFe₄, in space group F-43m."]}, "run_times": {"this_property": ["r²SCAN single point with electric field gradients, 2 runs (12 atoms, spin-polarised): 39 s (700 k-points) and 66 s (1,352 k-points) on 16 vCPUs (Intel Xeon)."]}}